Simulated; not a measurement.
{"molecule": "GeH2Br", "what": "The cross section and rate for the ionisation of bromogermyl radical by electrons, with its polarisability, in the gas", "formula": "H2BrGe", "about": "Each species is calculated as one molecule in vacuum, in its lowest form found. Molecules are chosen to fill series, and some have never been made.", "series": ["The ions of MH2Br, in the gas", "The ions of GeBrX2, in the gas", "The ions of GeH2X, in the gas", "The ions of GeHₙBr, in the gas", "The ions of GeH₃₋ₙBrₙ, in the gas", "The ions of GeH2Brₙ, in the gas"], "method": {"structure": "The lowest form found of the neutral, a doublet, from starts that the learned potential OrbMol-v2 proposed. It was relaxed in ωB97X-D3(BJ), in PySCF.", "cross_section": "The binary-encounter-Bethe (BEB) model of Kim and Rudd (Phys. Rev. A 50, 3954), a formula with no fitted constant, on the binding and kinetic energies of Hartree–Fock orbitals from PySCF 2.15.1. Those are in def2-TZVP. The level with the largest share (94%) of the orbital that ωB97X-D3(BJ)'s ion lacks is moved to ωB97M-V's vertical ionisation energy, as is any that lies above that, and the others keep Hartree–Fock's energies, which are often too deep. The rates depend strongly on those levels, so they're rougher than the peak. It's the total over all the ions that a collision gives, but leaves out excitation followed by autoionisation. Orbitals of like energies are listed together. Atoms beyond Ne have that basis uncontracted, and SBKJC core potentials, after Huo and Kim (Chem. Phys. Lett. 319, 576). Ionisation from those cores is left out.", "on_G₀W₀'s_levels": "The same sum, on ωB97X-D3(BJ)'s orbitals in that basis, with their binding energies from PySCF's G₀W₀ (density-fitted, by analytic continuation), and with no level moved. Each estimates a band of the photoelectron spectrum, without spin–orbit coupling, though beyond about 20 eV a real band often breaks up into satellites. Levels that DFT puts deeper than 40 eV only keep DFT's energies, and are marked so. A level's make-up is Löwdin's, in the free atoms' orbitals. Each spin has levels of its own, which only roughly stand for the ion's multiplets.", "dipole_and_polarisability": "ωB97M-V without its VV10 term, in PySCF, with all electrons in x2c-TZVPPall and diffuse functions. The polarisability is the electronic part alone, from the dipole in small static fields."}, "checks_against_measurements": ["On 13 measured peak cross sections of main-group molecules (etchants, CO2 and halides of Si, Ga, Ge and Sn), BEB on Hartree–Fock's levels is off by a mean of 1.54 Å² (20.6%), and it misses the limits that were set beforehand (20% in values, 50% in their differences, and 85% of those with the right sign). Its mean signed error is -9.8%, and its largest is 3.71 Å². Its differences between related molecules are 38% off, and 10 of the 11 that are clearly not zero have the right sign. On those 13, BEB on G₀W₀'s levels is off by 22.7%, and misses the limits too. On 7 more (alcohols, oxides of nitrogen and C2H2), which are too few to judge, the two are off by 12.5% and 20.6%, or 16.1% and 19.5% with a rough value for SiMe4.", "The rates, and the cross sections away from the peak, aren't checked.", "On 240 measured photoelectron bands up to 20 eV, of 50 small closed-shell molecules with no metal (matched in order), G₀W₀ is off by a mean of 0.24 eV (1.6%) and at most 1.0 eV, which passes the limit of 3% that was set beforehand. On 58 measured first bands of closed shells, many with heavy atoms, G₀W₀ is off by a mean of 0.15 eV (1.3%) and at most 0.5 eV, which passes the limit of 3% that was set beforehand. Radicals' aren't checked.", "On 16 measured polarisabilities (of hydrides, halides, three metallocenes and OsO4), ωB97M-V is off by a mean of 0.31 Å³ (3.6%), which passes the limit of 6% that was set beforehand, as do its trends. It had no case like this one, so this counts as unchecked."], "vertical_ionisation_energy_eV": {"ωB97M-V": 8.78, "PBE0-D3(BJ)": 8.79, "r²SCAN-D4": 8.85, "B2GP-PLYP-D3(BJ)": 8.74, "CCSD(T)": 8.75}, "Hartree–Fock_orbitals_[binding_eV,kinetic_eV,electrons]": [[9.4, 14.8, 1, "moved to the ionisation energy"], [11.2, 18.0, 2], [11.4, 16.9, 1], [12.0, 16.2, 1], [12.7, 16.7, 1], [13.2, 16.2, 1], [13.5, 13.4, 1], [14.0, 13.5, 1], [18.9, 10.5, 1], [20.3, 10.1, 1], [28.0, 12.5, 2]], "BEB_cross_section_Å²": {"10 eV": 0.168, "12 eV": 0.588, "15 eV": 1.99, "20 eV": 4.2, "30 eV": 6.82, "50 eV": 8.39, "70 eV": 8.36, "100 eV": 7.71, "200 eV": 5.65, "500 eV": 3.11, "1000 eV": 1.83}, "its_peak": {"eV": 58, "Å²": 8.47}, "BEB_rate_coefficient_for_Maxwellian_electrons_m³_per_s": {"kT = 2 eV": {"value": 3.5e-16, "with_the_methods'_highest_and_lowest_ionisation_energies": [3.4e-16, 3.6e-16]}, "kT = 3 eV": {"value": 2.6e-15, "with_the_methods'_highest_and_lowest_ionisation_energies": [2.6e-15, 2.6e-15]}, "kT = 5 eV": {"value": 1.5e-14, "with_the_methods'_highest_and_lowest_ionisation_energies": [1.5e-14, 1.5e-14]}, "kT = 10 eV": {"value": 7.1e-14, "with_the_methods'_highest_and_lowest_ionisation_energies": [7e-14, 7.1e-14]}}, "on_G₀W₀'s_levels": {"G₀W₀_levels_[binding_eV,kinetic_eV,electrons,make-up]": [[8.9, 14.8, 1, "54% Ge 4p, 23% Br 4p"], [10.8, 18.2, 2, "86% Br 4p"], [11.0, 16.8, 1, "92% Br 4p"], [11.4, 16.3, 1, "82% Br 4p"], [12.4, 16.8, 1, "61% Br 4p, 21% Ge 4p"], [12.7, 16.5, 1, "59% Br 4p, 22% Ge 4p"], [13.0, 13.5, 1, "46% H 1s, 39% Ge 4p"], [13.4, 13.6, 1, "49% H 1s, 39% Ge 4p"], [17.8, 10.4, 1, "50% Ge 4s, 31% H 1s"], [18.5, 10.3, 1, "54% Ge 4s, 29% H 1s"], [24.2, 12.7, 2, "85% Br 4s"]], "BEB_cross_section_Å²": {"10 eV": 0.139, "12 eV": 0.684, "15 eV": 2.27, "20 eV": 4.63, "30 eV": 7.43, "50 eV": 9.02, "70 eV": 8.94, "100 eV": 8.2, "200 eV": 5.97, "500 eV": 3.28, "1000 eV": 1.93}, "its_peak": {"eV": 56, "Å²": 9.08}, "BEB_rate_coefficient_for_Maxwellian_electrons_m³_per_s": {"kT = 2 eV": 3.8e-16, "kT = 3 eV": 2.9e-15, "kT = 5 eV": 1.7e-14, "kT = 10 eV": 7.7e-14}, "agreement": "Its first level, at 8.94 eV, is 2% above ωB97M-V's vertical ionisation energy without its spin–orbit shift. Its peak is 7% above that on Hartree–Fock's levels, and its rate at kT = 3 eV is 11% above theirs."}, "in_ωB97M-V": {"dipole_moment_D": 1.72, "mean_polarisability_Å³": 8.5}, "atoms_in_ωB97X-D3(BJ)_Å": "Ge 0.000 0.000 0.000; H 1.116 -0.935 -0.505; H 0.464 1.468 0.054; Br -0.488 -0.644 2.151", "run_times": ["ωB97X-D3(BJ) relaxations of a neutral species, with its vibrations, and its single points in four functionals and with spin–orbit coupling, and its ions at that structure, its Hartree–Fock orbitals and its dipole in small fields, in PySCF (4 atoms): 169 s on 4 vCPUs (AMD EPYC).", "ωB97X-D3(BJ) single points of a neutral and its cation, with the neutral's Hartree–Fock orbitals and G0W0 levels, in PySCF (4 atoms): 39 s on 4 vCPUs (Intel Xeon)."]}